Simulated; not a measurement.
{"fragment": "CH2C", "formula": "C2H2", "face": "CsCl-type RuSi(110)", "about": "Part of a network of reactions for the thermal atomic layer deposition of RuSi on itself. The slab was cut from the crystal at rev-vdW-DF2's lattice (a = 2.931 Å), and is 6.3 Å thick, with its lowest 50% of atoms held and Ru and Si outermost. In rev-vdW-DF2 it had the lowest surface energy of 8 endings of 5 low-index faces that aren't polar, each in its smallest cell, at chemical potentials midway between those of the film's equilibria with its two neighbouring solids. In rev-vdW-DF2's tests of this slab with Cl, CO and an adatom, a finer k-mesh than the energies' moved an energy of adsorption by up to 0.03 eV (1.5%), a wider cell (where the site was the same) by 0.02 eV (1.1%), and more held layers by 0.04 eV (2.2%), where the percentages are of those energies' mean size. The film is taken to be this form of the crystal, though it may grow in another, or be amorphous.", "method": "Plane-wave PAW DFT. rev-vdW-DF2 made the structures and vibrations, from starts that learned potentials proposed, and r²SCAN+rVV10, optB88-vdW and RPBE are single points on those structures. optB88-vdW is close kin to rev-vdW-DF2, so their agreement shows little, and RPBE has no dispersion, so it binds large fragments too weakly. A star marks what is adsorbed. Each fragment is alone in its cell on a clean face, where a film that grows is crowded and rough. Energies are electronic, with no zero-point energy unless they say so. The slab is Ru32Si32, with its lowest 32 atoms held, in a cell of 0.97 nm² by 22.5 Å, with a dipole correction. Its k-mesh is 2×2 shifted for structures and 3×3 for energies, which are extrapolated from a Gaussian smearing of 0.2 eV. Each energy had a search for lower electronic states. rev-vdW-DF2's also tested for a magnet, and the other methods have spin only where it found one. Free molecules and solids were relaxed in rev-vdW-DF2 too, in cells and meshes of their own, and each method has one cutoff for them and the slab. Atoms count as bonded within 1.22 times the sum of their covalent radii plus 0.1 Å, and hollows of different stacking aren't told apart. Wavenumbers are with the slab held still, so by the reduced mass the stretch of a bond to one of its atoms is too low, by up to about half where that atom is much the lighter.", "search": "The learned potential PET-MAD relaxed 40 starts, which were made by docking it at random sites. It then tried 16 changes to the lowest. Another learned potential relaxed 96 more starts. DFT relaxed 2 of the proposed structures.", "known_errors": ["Against 9 binding energies of H, O and small molecules on Ru, Rh and Ir, derived from measurements, the mean absolute error was 0.33 eV (29% of the mean size) in rev-vdW-DF2, 0.49 (43%) in r²SCAN+rVV10, 0.33 (29%) in optB88-vdW and 0.29 (25%) in RPBE. In rev-vdW-DF2, all of them were too strong. RPBE's error is mostly that of NH₃ and two alkanes, which it binds too weakly or not at all. In rev-vdW-DF2, 7 differences between them of over 0.2 eV (0.61 on average) were 25% off, and 100% had the right sign. So rev-vdW-DF2 missed our pass mark (0.2 eV and 25%, with differences under 50% off and 85% right in sign). Trends between faces are barely tested. No measured case had a halogen, a precursor or a large ligand, or was on Mo or a compound.", "A random 75 early fragments were searched again, about three times as hard and from another seed. In rev-vdW-DF2 that found a state over 0.1 eV lower (3% of a mean formation energy) in 6 of them, by at most 0.8 eV. The larger ones among them had had about 50 to 65 starts on PET-MAD, where later ones have 112."], "formation_energy_eV": {"reaction": "2 CH4(g) → CH2C* + 3 H2(g)", "rev-vdW-DF2": 2.17, "r²SCAN+rVV10": 2.41, "optB88-vdW": 2.19, "RPBE": 2.97, "range": "0.80 eV, 33% of their mean size (0.24 eV without RPBE)", "signs": "agree"}, "in_rev-vdW-DF2": {"bonded": "C to 2 Ru and 1 Si; C to 1 Ru", "bonds_to_the_slab_Å": {"C1–Si(s)": [1.84], "C1–Ru(s)": [2.07, 2.15], "C2–Ru(s)": [2.29]}, "own_bonds_Å": {"C1–C2": 1.4, "C2–H3": 1.09, "C2–H4": 1.1}, "bader_charge_e": -1.05, "bader_charges_e": {"C1": -1.03, "C2": -0.11, "H3": 0.04, "H4": 0.04}, "work_function_eV": {"clean": 5.14, "with_it": 4.94}, "d_band_centre_of_the_bonded_atoms_when_clean_eV": -1.33, "largest_move_of_a_slab_atom_Å": 0.31, "wavenumbers_cm-1": "196 259 405 465 547 696 881 1001 1275 1434 3000 3078", "poses_and_their_eV_above_it_on_the_structures_mesh": [["C to 2 Ru and 1 Si; C to 1 Ru", 0.0], ["C to 1 Ru and 2 Si; C to 1 Ru", 0.7]], "structure_Å": "C1 0.00 0.00 1.09; C2 -0.10 -1.01 2.06; H3 0.79 -1.35 2.60; H4 -1.05 -1.18 2.58; Si(s) -1.28 0.82 0.06; Ru(s) 1.60 0.56 -0.10; Ru(s) -0.07 -1.80 -0.08"}, "run_times": ["a search for a fragment's poses with the learned potential PET-MAD (68 atoms): 182 s on 16 vCPUs (Intel Xeon).", "relaxations with a learned potential, and not DFT (68 atoms): 16 s on one shared H100.", "rev-vdW-DF2 relaxation of a slab, 3 runs (64 to 68 atoms): 22 to 62 s each on 16 vCPUs (AMD EPYC).", "rev-vdW-DF2 single point on a slab, with a search for lower electronic states, 3 runs (64 to 68 atoms): 13 to 132 s each on 16 vCPUs (AMD EPYC).", "r²SCAN+rVV10 single point on a slab, with a search for lower electronic states, 2 runs (64 to 68 atoms): 57 to 84 s each on 16 vCPUs (AMD EPYC).", "optB88-vdW single point on a slab, with a search for lower electronic states, 2 runs (64 to 68 atoms): 25 to 36 s each on 16 vCPUs (AMD EPYC).", "RPBE single point on a slab, with a search for lower electronic states, 2 runs (64 to 68 atoms): 15 to 81 s each on 16 vCPUs (AMD EPYC, Intel Xeon).", "rev-vdW-DF2 force constants of an adsorbate by finite differences in the DFT code (68 atoms): 237 s on 16 vCPUs (AMD EPYC)."]}